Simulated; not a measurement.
{"film": "Ir", "face": "Ir(111)", "precursor": "IrF6", "co_reactants": ["NH3"], "about": "A calculated cycle of thermal atomic layer deposition (ALD), in growth on one face of the film itself, so it says nothing of nucleation on another material. Its values are calculated, and use a measurement only where they say so. The precursor and the process may never have been tried, and volatility wasn't calculated. * marks an adsorbed species, (g) a gas and (s) a solid. Formulas show which atoms are joined, and no multiple bonds.", "caveat": "In rev-vdW-DF2's tests of this slab with Cl, CO and an adatom, a finer k-mesh than the energies' moved an energy of adsorption by up to 0.02 eV (1.0%), a wider cell (where the site was the same) by 0.05 eV (2.3%), and more held layers by 0.06 eV (2.9%), where the percentages are of those energies' mean size.", "series": ["Thermal ALD on Ir(111) with NH3, in which the metal's precursor changes", "Thermal ALD on Ir(111) from IrF6, in which the co-reactant changes", "Thermal ALD from IrF6 and NH3, in which the film or its face changes"], "conditions": "IrF6 at 10 Pa for 2 s, then NH3 at 100 Pa for 10 s, each followed by 5 s in vacuum.", "method": {"slab": "The slab was cut from the crystal at rev-vdW-DF2's lattice (a = 3.859 Å), and is 11.1 Å thick, with its lowest 67% of atoms held.", "dft": "Plane-wave PAW DFT in our DFT code. Each adsorbed fragment and each step was calculated alone on a slab about 11 to 14 Å wide. Learned potentials proposed poses and paths, and rev-vdW-DF2 gave the structures and the adsorbates' harmonic vibrations. r²SCAN+rVV10, optB88-vdW and RPBE are single points on those. optB88-vdW is close kin to rev-vdW-DF2, so their agreement shows little. RPBE has no dispersion, and can leave a molecule unbound on those structures, which acts as a false barrier to its landing, so its kinetics means little for bulky precursors.", "network": "The steps were listed by rule: the loss of each ligand, the scissions of small fragments, chosen transfers of H and of ligands, and the ways to volatile products. A step outside that list may be faster. A metal complex or silane that any of our cycles doses is taken only in the pose in which it lands, even where a step makes it on the face. Some have a form that is lower by 0.2 to about 2 eV, so such a step can be far too slow.", "rates": "Harmonic transition-state theory, on the adsorbates' own modes less a saddle's lowest, with those under 50 cm⁻¹ raised to that, and ideal gases with their full entropy. There's no tunnelling, and equivalent paths count once. Diffusion and a molecule's landing in its adsorbed state are assumed to have no barrier. An atom joins or leaves a solid, with no barrier, as a bare adatom. On a flat face a lone one usually lies well above the solid, so the last ligand may leave more easily at a real step or island. A metal atom can also do so with one of the face's O, as at a kink, and in a further run with one halogen. Either can give etching, which may or may not be real. Where DFT's layers of a compound film's own elements, or of Al or Zn, gather into islands, atoms also pass straight between those and the solids, which can speed etching as well as growth, though a step's values are a lone adatom's. Other atoms first have to leave theirs.", "simulation": "Our own mean-field rate equations, with 15 sites a nm² and nothing fitted to measurements, ran from the clean face for up to 100 cycles. Residues can go on building up for thousands, so even a growth that isn't marked as still changing may later fall, or stop. By-products never return, one with a metal, Si or B but no C or H leaves no faster than its vapour pressure in that functional allows (where it isn't also a reactant, and the calculated solids and 100 Pa of O2 can make it up; RPBE's is often many powers of ten above the others', and can give false etching), and the face keeps its structure. In a cycle, residues stay on top and block the face, and a solid that their chemical potentials favour is only noted. The precursor was also run by itself, on the steps that all its cycles on this face share, and once more with its metal's carbides, nitrides, oxides and phosphides free to grow and one atomic layer of the film within reach. Any carbon of its own can also become graphite, with no barrier, in a third such run, and in no other. In those three its own O, and its N except on a nitride, are crowded as its other fragments are. No other solid has a surface of its own, so the model can miss the growth of an oxide that ends a real window. The cycles ended sooner only where they repeated exactly, or were very slow to integrate. Any others are marked as still changing if their deposit varied by over 5% plus 0.005 atoms a nm² in the last 30, unless they swing. A swing's mean can depend on the time steps. Bare foreign adatoms that are under 1e-20 a site name no solid, unless the face also holds islands of them, or bare carbon chains.", "crowding": "A fragment's binding weakens as in DFT's layers of it, or of one with the same two or more atoms other than H, and steeply beyond the densest, which a small cell can make too sharp for a large ligand. Any other, and NH3, is raised by the layer's spreading pressure times its van der Waals footprint, and if it's volatile by at most its binding. Any attraction in DFT's layers is left out, unless single atoms gather into islands. A gas with a calculated vapour pressure counts as volatile above 1e-4 Pa, a sharp switch that can itself start or stop the growth. Only this cycle's own layers lend their curves, so another cycle on this face may crowd the same fragment differently. A molecule that may lie on top of the layer takes almost no room, so one that evaporates slowly can pile up past a layer. A metal complex's saddle is raised as its reactants are, and any other by the mean of its two sides. There are no hydrogen bonds between unlike species, so NH3 and H2O are hindered too much. In 5678 of our rev-vdW-DF2 calculations of a fragment or a saddle in a layer of another, made after this rule was chosen, the mean rise was 0.52 eV, and 0.80 eV by this rule, whose mean error was 0.50 eV (77% of the rises' mean size). 40% of those layers were of O, CO, Cl or F, and 75% on pure metals. A full layer can jam, since a step's products need their whole size in it, which can give a false lack of growth. Growth can be very sensitive to those sizes: making one residue 7% smaller cut one cycle's a hundredfold, and giving fragments that differ only in H their own sizes, in place of one, moved some onsets by over 200 K, in several functionals alike. The model also assumes that H crowds only H, that bare metal atoms crowd only each other, that a co-reactant's own O, N, halogen, Si, B, Al or Zn species crowd only each other (but for O beside a halide or oxide precursor), and that all the rest crowd each other. In DFT's layers those groups do crowd each other. The assumption stands in for a real layer's defects and for reactions on top of it, so the groups' amounts can add up to more than a real face holds. One further run has a single group."}, "checks_against_measurements": ["This model missed our pass mark against published processes (70% of each outcome right, and temperatures within 50 K, better than guessing their median and 75% in order). So did an earlier version, whose cases guided its changes. It ran at its own doses, on flat faces, and is fitted to no case, but wasn't built blind to any. Growth counted, self-limited or not, at any temperature that the paper tried, unless one foreign solid stayed favoured. The figures are rev-vdW-DF2's. Its new cases are too few for a pass. Of 6 processes that grew the metal, it grew it in 3, but all of those are just old cases with one more dose. In 6 that grew an oxide or a nitride, it grew no metal, but nothing else either. For 7 precursors, its temperatures of decomposition were a mean 219 K from the published ones (42% of the absolute temperature; +162 K with its sign), or 120 K (23%; +40 K) if their carbon can become graphite, against 85 K for guessing their median. Many of the published ones are only upper bounds, and one is disputed. On the old cases, which are no test of the changes, it grew the metal in 19 of the 24 that did (RPBE in 4, and rev-vdW-DF2 in 2 if every adsorbate crowds every other), and wrongly in 3 of the 11 that didn't. It was off by 78 K (16%; +58 K) in 18 lowest reported temperatures of growth, against 47 K for guessing, and by 267 K (50%; +255 K) in 8 of decomposition, or 126 K (24%; +37 K) with graphite, against 86 K. Temperatures outside 50 to 650 °C count as those ends, and without graphite 9 of the 15 precursors didn't decompose below 650 °C. Most of the processes that grew the metal burn the ligands of Ru, Rh or Ir, and none confirms the model's growth from a chloride, or of a silicide or an aluminide.", "Against the tabulated enthalpies of 26 whole reactions of 12 precursors (halides, carbonyls and RuO₄), for each molecule of precursor, the mean absolute error was 1.57 eV (47% of the mean size) in rev-vdW-DF2, 1.59 (47%) in r²SCAN+rVV10, 1.94 (57%) in optB88-vdW and 1.76 (52%) in RPBE. Every one was too far uphill in every method, so the methods' spread doesn't show this error. VASP repeated three of them in all but RPBE, and was a further 0.05 to 0.36 eV uphill (2% to 13% of the error). In rev-vdW-DF2, 93 differences between them of over 0.3 eV (5.1 on average) were 15% off, and 95% had the right sign. So rev-vdW-DF2 missed our pass mark (0.5 eV and 15%). For 3 that burn two precursors' ligands, the mean absolute error was 5.53 eV (8.9% of the mean size) in rev-vdW-DF2, 4.46 (7.1%) in r²SCAN+rVV10, 5.67 (9.1%) in optB88-vdW and 4.88 (7.8%) in RPBE. So rev-vdW-DF2 missed our pass mark (the same).", "Against 15 barriers of small molecules on Ru, Rh, Ir and NiAl, derived from measurements (three are those of functionals that match molecular beams, one of them RPBE), the mean absolute error was 0.41 eV (46% of the mean size) in rev-vdW-DF2, 0.50 (55%) in r²SCAN+rVV10, 0.35 (39%) in optB88-vdW and 0.16 (18%) in RPBE. On average rev-vdW-DF2 put the 7 from the gas 0.56 eV (77%) too low, the 5 splittings on the surface 0.29 eV (31%) too low and the 3 recombinations 0.28 eV (22%) too high. In rev-vdW-DF2, 29 differences between them of over 0.2 eV (0.87 on average) were 58% off, and 86% had the right sign. So rev-vdW-DF2 missed our pass mark (0.2 eV and 25%, with differences under 50% off and 85% right in sign). RPBE met it. Trends between faces are barely tested. No measured case had a halogen, a precursor or a large ligand, or was on Mo or a silicide.", "Against 9 binding energies of H, O and small molecules on Ru, Rh and Ir, derived from measurements, the mean absolute error was 0.33 eV (29% of the mean size) in rev-vdW-DF2, 0.49 (43%) in r²SCAN+rVV10, 0.33 (29%) in optB88-vdW and 0.29 (25%) in RPBE. In rev-vdW-DF2, all of them were too strong. RPBE's error is mostly that of NH₃ and two alkanes, which it binds too weakly or not at all. In rev-vdW-DF2, 7 differences between them of over 0.2 eV (0.61 on average) were 25% off, and 100% had the right sign. So rev-vdW-DF2 missed our pass mark (0.2 eV and 25%, with differences under 50% off and 85% right in sign). Trends between faces are barely tested. No measured case had a halogen, a precursor or a large ligand, or was on Mo or a compound."], "this_network": {"fragments": 22, "steps": {"with a saddle": 30, "dropped, since a fragment of theirs falls apart by itself": 1}, "layers": 6}, "how_steps_are_given": "Each functional's list is the reaction energy and the barrier (electronic, in eV), and log10 of the rate constant per second at 200, 300 and 400 °C. All are for the bare face, and count from reactants that lie apart, so crowding changes them. A rate is the constant times each reactant's coverage, and a landing's is for one site at its dose's pressure. The bonds and the prefactor are rev-vdW-DF2's, and the prefactor goes with the electronic barrier at 300 °C. The lists of fastest steps rank only scissions, chosen transfers and desorption, and not additions or most other reverse steps, which may be faster.", "cycle": {"simulation": "rev-vdW-DF2's at 500 °C", "outcome": "self-limited growth", "its last cycle's balance for each Ir atom, to two figures, without traces but with side reactions, which an endless supply of gas can make huge": "32 IrF6(g) + 820 NH3(g) → Ir(s) + 0.048 IrF5(g) + 31 IrF4(g) + 1200 H2(g) + 410 N2(g) + 68 HF(g)", "route": "One closed route along that cycle's net flows, for one unit of Ir. Others run beside it, so its net reaction needn't be the balance.", "net": {"reaction": "IrF6(g) + 2 NH3(g) → Ir(s) + N2(g) + 6 HF(g)", "electronic energy, and free energy at 200, 300 and 400 °C with each gas at 1 bar, in eV": {"rev-vdW-DF2": [-4.3, -7.21, -7.77, -8.32], "r²SCAN+rVV10": [-3.91, -6.82, -7.38, -7.93], "optB88-vdW": [-4.04, -6.95, -7.51, -8.07], "RPBE": [-4.35, -7.26, -7.82, -8.37]}, "agreement": "The functionals agree on the sign at 300 °C, where they differ by up to 0.44 eV, or 6% of its mean size.", "by_other_methods": {"about": "Enthalpy at 298 K, partly from measurement. The gases and the solid's free atoms are in each method, in Gaussians, with rev-vdW-DF2's vibrations. The atoms condense by their elements' measured enthalpies of sublimation (CRC Handbook, 2000), and a compound forms from its elements in rev-vdW-DF2. It has no spin–orbit coupling, whose lowering of a heavy atom would put deposition further downhill. No rate or simulation uses it. Against the tabulated enthalpies of 12 reductions of gaseous halides and oxides by H₂, the mean absolute error was 0.46 eV (20% of the mean size) in ωB97M-V, 0.55 (23%) in ωB97M(2) and 0.35 (15%) in CCSD(T). So ωB97M-V missed our pass mark (0.5 eV and 15%). On the 26 reactions by which the slabs' methods were checked, the mean absolute error was 0.72 eV (21% of the mean size) in ωB97M-V, 0.85 (25%) in ωB97M(2) and 0.32 (9.4%) in CCSD(T). On the 3 that burn ligands, the mean absolute error was 1.68 eV (2.7% of the mean size) in ωB97M-V, 1.68 (2.7%) in ωB97M(2) and 0.32 (2.1%) in CCSD(T) (on the 1 that gave a value). No scored case had Rh or Ir.", "enthalpy_at_25_°C_eV": {"CCSD(T)": -6.92, "ωB97M-V": -6.31, "ωB97M(2)": -6.04}}}, "doses": [{"dose": "IrF6", "sum": "IrF6(g) → Ir(s) + 6 F*", "steps": [{"step": "IrF6(g) → IrF6*", "rev-vdW-DF2": [-2.34, 0.0, 3.7, 3.6, 3.6], "r²SCAN+rVV10": [-2.91, 0.0, 3.7, 3.6, 3.6], "optB88-vdW": [-2.52, 0.0, 3.7, 3.6, 3.6], "RPBE": [-1.21, 0.0, 3.7, 3.6, 3.6]}, {"step": "IrF6* → IrF5* + F*", "rev-vdW-DF2": [-0.72, 0.17, 10.6, 10.9, 11.2], "r²SCAN+rVV10": [-0.82, 0.16, 10.8, 11.1, 11.3], "optB88-vdW": [-0.66, 0.18, 10.5, 10.8, 11.1], "RPBE": [-0.29, 0.47, 7.4, 8.3, 8.9], "bonds_at_the_saddle": "Ir–F 2.58 Å", "log10_prefactor": 12.4}, {"step": "IrF5* → IrF4* + F*", "note": "In DFT further bonds parted beyond its top.", "rev-vdW-DF2": [-0.33, 0.43, 8.4, 9.2, 9.8], "r²SCAN+rVV10": [-0.21, 0.5, 7.7, 8.6, 9.3], "optB88-vdW": [-0.36, 0.43, 8.4, 9.2, 9.8], "RPBE": [-0.42, 0.43, 8.4, 9.2, 9.8], "bonds_at_the_saddle": "Ir–F 2.54 Å", "log10_prefactor": 13.0}, {"step": "IrF4* → IrF3* + F*", "rev-vdW-DF2": [-0.56, 0.3, 9.2, 9.8, 10.1], "r²SCAN+rVV10": [-0.58, 0.27, 9.5, 10.0, 10.4], "optB88-vdW": [-0.51, 0.33, 8.9, 9.5, 9.9], "RPBE": [-0.63, 0.32, 8.9, 9.5, 9.9], "bonds_at_the_saddle": "Ir–F 2.14 Å", "log10_prefactor": 12.4}, {"step": "IrF3* → IrF2* + F*", "rev-vdW-DF2": [0.24, 0.56, 7.6, 8.6, 9.3], "r²SCAN+rVV10": [0.44, 0.71, 5.9, 7.2, 8.2], "optB88-vdW": [0.26, 0.57, 7.5, 8.5, 9.3], "RPBE": [0.02, 0.43, 9.0, 9.8, 10.3], "bonds_at_the_saddle": "Ir–F 2.69 Å", "log10_prefactor": 13.5}, {"step": "IrF2* → IrF* + F*", "rev-vdW-DF2": [-0.33, 0.14, 10.7, 10.9, 11.1], "r²SCAN+rVV10": [-0.38, 0.14, 10.7, 11.0, 11.2], "optB88-vdW": [-0.32, 0.13, 10.8, 11.0, 11.2], "RPBE": [-0.25, 0.22, 9.9, 10.3, 10.6], "bonds_at_the_saddle": "Ir–F 2.04 Å", "log10_prefactor": 12.2}, {"step": "IrF* → Ir* + F*", "rev-vdW-DF2": [1.38, 1.38, -1.9, 0.6, 2.4], "r²SCAN+rVV10": [1.44, 1.44, -2.5, 0.1, 2.0], "optB88-vdW": [1.34, 1.34, -1.3, 1.3, 2.9], "RPBE": [1.51, 1.51, -3.3, -0.6, 1.4], "bonds_at_the_saddle": "Ir–F 2.14 Å", "log10_prefactor": 12.8}, {"step": "Ir* → Ir(s)", "reaction_energy_eV": {"rev-vdW-DF2": -1.83, "r²SCAN+rVV10": -1.93, "optB88-vdW": -1.73, "RPBE": -1.72}}]}, {"dose": "NH3", "sum": "2 NH3(g) + 6 F* → N2(g) + 6 HF(g)", "steps": [{"step": "NH3(g) → NH3*", "times": "2", "rev-vdW-DF2": [-1.3, 0.0, 5.3, 5.2, 5.2], "r²SCAN+rVV10": [-1.48, 0.0, 5.3, 5.2, 5.2], "optB88-vdW": [-1.28, 0.0, 5.3, 5.2, 5.2], "RPBE": [-0.74, 0.0, 5.3, 5.2, 5.2]}, {"step": "NH3* + F* → NH2* + HF*", "times": "2", "rev-vdW-DF2": [0.38, 0.84, 5.1, 6.6, 7.6], "r²SCAN+rVV10": [0.49, 0.97, 3.8, 5.4, 6.6], "optB88-vdW": [0.44, 0.86, 5.0, 6.4, 7.5], "RPBE": [0.29, 0.76, 6.1, 7.3, 8.2], "bonds_at_the_saddle": "N–H 1.88 Å, H–F 0.96 Å", "log10_prefactor": 14.0}, {"step": "NH2* → NH* + H*", "times": "2", "rev-vdW-DF2": [-0.21, 1.04, 3.8, 5.5, 6.6], "r²SCAN+rVV10": [-0.25, 1.05, 3.7, 5.4, 6.6], "optB88-vdW": [-0.19, 1.1, 3.2, 5.0, 6.2], "RPBE": [-0.15, 1.13, 2.9, 4.7, 6.0], "bonds_at_the_saddle": "N–H 1.36 Å", "log10_prefactor": 14.6}, {"step": "NH* → H* + N*", "times": "2", "rev-vdW-DF2": [0.21, 1.19, 2.1, 4.1, 5.5], "r²SCAN+rVV10": [0.14, 1.21, 2.0, 4.0, 5.4], "optB88-vdW": [0.23, 1.24, 1.6, 3.7, 5.1], "RPBE": [0.23, 1.2, 2.1, 4.1, 5.5], "bonds_at_the_saddle": "N–H 1.41 Å", "log10_prefactor": 14.6}, {"step": "F* + H* → HF*", "times": "4", "rev-vdW-DF2": [0.08, 0.58, 7.2, 8.2, 8.9], "r²SCAN+rVV10": [0.24, 0.68, 6.2, 7.3, 8.1], "optB88-vdW": [0.11, 0.63, 6.7, 7.8, 8.5], "RPBE": [-0.15, 0.62, 6.9, 7.9, 8.6], "bonds_at_the_saddle": "F–H 1.31 Å", "log10_prefactor": 13.3}, {"step": "HF* → HF(g)", "times": "6", "rev-vdW-DF2": [0.17, 0.17, 11.9, 12.1, 12.2], "r²SCAN+rVV10": [0.22, 0.22, 11.3, 11.6, 11.7], "optB88-vdW": [0.19, 0.19, 11.7, 11.9, 12.0], "RPBE": [0.03, 0.03, 13.0, 13.1, 13.1], "log10_prefactor": 13.5}, {"step": "2 N* → N2*", "rev-vdW-DF2": [0.07, 2.52, -13.2, -8.5, -5.2], "r²SCAN+rVV10": [0.17, 2.74, -15.5, -10.4, -6.9], "optB88-vdW": [-0.08, 2.46, -12.5, -8.0, -4.8], "RPBE": [-0.38, 2.38, -11.7, -7.3, -4.2], "bonds_at_the_saddle": "N–N 1.79 Å", "log10_prefactor": 13.7}, {"step": "N2* → N2(g)", "rev-vdW-DF2": [0.62, 0.62, 9.5, 10.5, 11.2], "r²SCAN+rVV10": [0.77, 0.77, 8.0, 9.3, 10.1], "optB88-vdW": [0.6, 0.6, 9.8, 10.8, 11.4], "RPBE": [0.18, 0.18, 13.0, 13.1, 13.1], "log10_prefactor": 16.0}]}]}, "competing_reactions": {"fastest_steps_of_each_reactant_and_ligand": {"IrF6*": [{"step": "IrF6* → IrF5* + F*", "values": "as above"}, {"step": "IrF6* + H* → IrF5* + HF*", "note": "Its top is the highest of several saddles.", "rev-vdW-DF2": [-0.64, 0.9, 3.7, 5.2, 6.3], "r²SCAN+rVV10": [-0.58, 1.02, 2.3, 4.1, 5.4], "optB88-vdW": [-0.56, 0.95, 3.1, 4.7, 5.9], "RPBE": [-0.44, 1.21, 0.3, 2.5, 4.0], "bonds_at_the_saddle": "Ir–F 2.13 Å, F–H 1.30 Å", "log10_prefactor": 13.1}, {"step": "IrF6* → IrF6(g)", "rev-vdW-DF2": [2.34, 2.34, -8.3, -4.1, -1.2], "r²SCAN+rVV10": [2.91, 2.91, -14.4, -9.1, -5.5], "optB88-vdW": [2.52, 2.52, -10.2, -5.7, -2.6], "RPBE": [1.21, 1.21, 3.7, 5.8, 7.3], "log10_prefactor": 16.5}], "NH3*": [{"step": "NH3* + F* → NH2* + HF*", "values": "as above"}, {"step": "NH3* → NH3(g)", "rev-vdW-DF2": [1.3, 1.3, 2.8, 4.9, 6.5], "r²SCAN+rVV10": [1.48, 1.48, 0.9, 3.4, 5.2], "optB88-vdW": [1.28, 1.28, 3.1, 5.2, 6.7], "RPBE": [0.74, 0.74, 8.8, 9.9, 10.7], "log10_prefactor": 16.4}, {"step": "NH3* + NH* → 2 NH2*", "rev-vdW-DF2": [0.52, 1.02, 2.5, 4.2, 5.4], "r²SCAN+rVV10": [0.5, 1.08, 2.0, 3.7, 5.0], "optB88-vdW": [0.53, 1.02, 2.5, 4.2, 5.4], "RPBE": [0.59, 1.04, 2.4, 4.1, 5.3], "bonds_at_the_saddle": "N–H 1.23 Å, H–N 1.35 Å", "log10_prefactor": 13.2}, {"step": "NH3* → NH2* + H*", "rev-vdW-DF2": [0.3, 1.32, 0.7, 2.7, 4.2], "r²SCAN+rVV10": [0.25, 1.41, -0.3, 2.0, 3.6], "optB88-vdW": [0.33, 1.33, 0.5, 2.6, 4.1], "RPBE": [0.44, 1.38, 0.0, 2.2, 3.8], "bonds_at_the_saddle": "N–H 1.66 Å", "log10_prefactor": 14.3}]}, "the_precursor_alone": {"about": "One dose and purge of the precursor on the clean face at 400 °C, in rev-vdW-DF2's simulation.", "gases_given_off_less_taken_up_per_nm2": {"IrF6(g)": -7.8, "IrF4(g)": 7.7, "IrF5(g)": 0.0058}, "left_on_each_nm2": {"F*": 16}, "one_of_its_routes": "IrF6(g) → IrF4(g) + 2 F*", "steps": [{"step": "IrF6(g) → IrF6*", "values": "as above"}, {"step": "IrF6* → IrF5* + F*", "values": "as above"}, {"step": "IrF5* → IrF4* + F*", "values": "as above"}, {"step": "IrF4* → IrF4(g)", "rev-vdW-DF2": [2.69, 2.69, -10.9, -6.0, -2.7], "r²SCAN+rVV10": [2.98, 2.98, -13.9, -8.6, -4.8], "optB88-vdW": [2.75, 2.75, -11.5, -6.6, -3.1], "RPBE": [1.31, 1.31, 3.8, 6.1, 7.7], "log10_prefactor": 17.6}]}, "by_thermodynamics": {"about": "Each reactant's most favourable overall reaction by itself or with the film, whatever its rate, among the calculated solids and this network's gases, by rev-vdW-DF2's free energy at 300 °C.", "IrF6": "none", "NH3": {"reaction": "NH3(g) → 3/2 H2(g) + 1/2 N2(g)", "electronic energy, and free energy at 200, 300 and 400 °C with each gas at 1 bar, in eV": {"rev-vdW-DF2": [0.84, -0.01, -0.12, -0.24], "r²SCAN+rVV10": [0.99, 0.14, 0.03, -0.09], "optB88-vdW": [0.77, -0.08, -0.19, -0.31], "RPBE": [0.8, -0.05, -0.16, -0.28]}, "agreement": "The functionals disagree on the sign at 300 °C, where they differ by up to 0.22 eV, or 176% of its mean size."}}, "decomposition_in_the_gas": {"method": "Single points in Gaussian bases in our DFT code, on PBE0-D3(BJ) structures, for the single steps that a search with the learned potential OrbMol-v2 found likeliest. Saddles have transition-state theory's rates, and bonds that break without one a ceiling, from rejoining at every collision. The rates are for 10 Pa of the vapour in 100 Pa of N2, and are forward ones alone, so less is lost where the products rejoin. Surfaces, chains and routes of several steps aren't counted, and can be far faster. Against 5 measured rates of silanes' and aluminium alkyls' eliminations at high pressure, the rates were off by a mean factor of 18.1 in ωB97M-V, 19.8 in PBE0-D3(BJ) and 86.0 in r²SCAN-D4. As free-energy barriers, in ωB97M-V, 8 differences between them of over 0.2 eV (0.68 on average) were 29% off, and 100% had the right sign. So ωB97M-V missed our pass mark (tenfold, with differences under 50% off and 85% right in sign). No transition metal's rate was checked, nor the slowing at low pressure. These rates aren't in the simulation.", "IrF6": {"fastest_at_400_°C": "IrF6 → IrF5 + F", "log10 of a ceiling on the calculated channels' forward rate per second at 200, 300 and 400 °C": {"ωB97M-V": [-12.5, -7.4, -4.0], "PBE0-D3(BJ)": [-14.9, -9.2, -5.4], "r²SCAN-D4": [-21.1, -14.2, -9.4], "ωB97M(2)": [-13.8, -8.3, -4.7], "CCSD(T)": [-13.4, -8.0, -4.5]}}, "NH3": {"fastest_at_400_°C": "NH3 → NH2 + H", "log10 of a ceiling on the calculated channels' forward rate per second at 200, 300 and 400 °C": {"ωB97M-V": [-38.2, -29.6, -23.6], "PBE0-D3(BJ)": [-36.8, -28.6, -22.7], "r²SCAN-D4": [-36.3, -28.1, -22.3], "ωB97M(2)": [-38.4, -29.8, -23.8], "CCSD(T)": [-37.9, -29.4, -23.5]}}}}, "simulated_growth": {"about": "Simulated every 25 °C. Growth is the metal's atoms a nm² in the last cycle, and counts from 0.15. It's unlimited, as in chemical vapour deposition, if it's over 30 or if a dose of the precursor by itself still deposits over a quarter as much after 200 to 1,900 s of it, on the shared steps, which lack any traps or routes that this cycle's add. That deposit may then still be changing, by tenfold or more. What one reactant deposits otherwise is named at about that share, and etching is a net loss of the metal. Such rates assume an endless supply of gas. Self-limited growth needn't be saturated, since the cycle may clear the residues that stop a reactant by itself. A window is where growth is self-limited, the metal's share of the deposit is within 9 at.% of the film's, the precursor doesn't go on depositing with its residues, and no foreign solid is named. One is named only if it's favoured at the end of every dose (in unlimited growth, of the precursor's), among the elements and the incomplete set of compounds, nearly all binary, that were calculated. The face also has to hold over one atom a nm² of each of its foreign elements, even if only in whole ligands, so a solid may be favoured within a window too. Of several, the one that gains most for each of its atoms is named, though another may be more stable. All four functionals put every checked deposition from a halide, a carbonyl or RuO4 too far uphill, by about half of its enthalpy's mean size, so a lack of growth, or etching, may be false even where they agree.", "doubt": "Up to 400 °C the film is etched as IrF4 in only some functionals (300 to 400 °C in RPBE), so that may be their error. Whether the film grows up to 400 °C in rev-vdW-DF2 is reversed if a metal atom can join or leave the film with one halogen, as at a kink.", "rev-vdW-DF2": {"outcomes": {"50 to 475 °C": "no growth of Ir", "500 to 650 °C": "self-limited growth"}, "°C": [100, 150, 200, 250, 300, 350, 400], "Ir in a cycle": [0, 0, 0, 0, 0, 0, 0.0092], "Ir from the precursor alone": [0, 0, 0, 0, 0, 0, 0], "at_400_°C_where_the_cycles_give_no_growth": {"left_on_each_nm2": {"N*": 4.4}, "most_limiting_step": "IrF* → Ir* + F*, in the dose and purge of IrF6. Its barrier on the bare face is 1.38 eV. Made ten times faster both ways, it raises the growth a few cycles later from 0.0092 to 0.07, the most of 21 tried that pile up no residue. Over the last 20 of 200 more cycles the mean growth is 0.07 with that haste, and 0.0092 without. It makes a bare adatom, which real growth may not need."}}, "r²SCAN+rVV10": {"outcomes": {"50 to 525 °C": "no growth of Ir", "550 to 650 °C": "self-limited growth"}, "°C": [100, 150, 200, 250, 300, 350, 400], "Ir in a cycle": [0, 0, 0, 0, 0, 0, 0], "Ir from the precursor alone": [0, 0, 0, 0, 0, 0, 0], "at_400_°C_where_the_cycles_give_no_growth": {"left_on_each_nm2": {"N*": 5.2}, "most_limiting_step": "IrF* → Ir* + F*, in the dose and purge of IrF6. Its barrier on the bare face is 1.44 eV. Made ten times faster both ways, it raises the growth a few cycles later from 0.0027 to 0.02, the most of 20 tried that pile up no residue. Over the last 20 of 200 more cycles the mean growth is 0.02 with that haste, and 0.0027 without. It makes a bare adatom, which real growth may not need."}}, "optB88-vdW": {"outcomes": {"50 to 450 °C": "no growth of Ir", "475 to 650 °C": "self-limited growth"}, "°C": [100, 150, 200, 250, 300, 350, 400], "Ir in a cycle": [0, 0, 0, 0, 0, 0, 0.029], "Ir from the precursor alone": [0, 0, 0, 0, 0, 0, 0], "at_400_°C_where_the_cycles_give_no_growth": {"left_on_each_nm2": {"N*": 4.2}, "most_limiting_step": "IrF* → Ir* + F*, in the dose and purge of IrF6. Its barrier on the bare face is 1.34 eV. Made ten times faster both ways, it raises the growth a few cycles later from 0.029 to 0.17, the most of 19 tried that pile up no residue. Over the last 20 of 200 more cycles the mean growth is 0.17 with that haste, and 0.029 without. It makes a bare adatom, which real growth may not need."}}, "RPBE": {"outcomes": {"50 to 275 °C": "no growth of Ir", "300 to 650 °C": "etching"}, "°C": [100, 150, 200, 250, 300, 350, 400], "Ir in a cycle": [0, 0, 0, -0.014, -0.45, -1.2, -4.3], "Ir from the precursor alone": [0, 0, 0, 0, 0, -0.47, -4.4], "at_275_°C_where_the_cycles_give_no_growth": {"left_on_each_nm2": {"F*": 7.4, "N*": 5.3}}}, "rev-vdW-DF2, if every adsorbate crowds every other": {"50 to 525 °C": "no growth of Ir", "550 to 650 °C": "self-limited growth"}, "rev-vdW-DF2, if a metal atom can join or leave the film with one halogen, as at a kink": {"50 to 100 °C": "no growth of Ir", "125 to 200 °C": "self-limited growth", "225 to 650 °C": "etching"}}, "one_simulated_cycle": {"about": "Cycle 3 of rev-vdW-DF2's simulation at 500 °C, on each nm². Only the largest amounts are given.", "doses": [{"dose": "IrF6", "gases_given_off_less_taken_up": {"IrF6(g)": -7.3, "IrF4(g)": 7.1, "N2(g)": 0.16, "IrF5(g)": 0.011, "F(g)": 0.0078}, "left_after_its_purge": {"F*": 16, "N*": 3.2}}, {"dose": "NH3", "gases_given_off_less_taken_up": {"H2(g)": 280, "NH3(g)": -190, "N2(g)": 94, "HF(g)": 16}, "left_after_its_purge": {"N*": 3.5}}]}, "simulated_window_up_to_400_°C": {"rev-vdW-DF2": "none", "r²SCAN+rVV10": "none", "optB88-vdW": "none", "RPBE": "none", "agreement": "No functional has one.", "rev-vdW-DF2, if every adsorbate crowds every other": "none", "rev-vdW-DF2, if a metal atom can join or leave the film with one halogen, as at a kink": "125 to 200 °C"}}